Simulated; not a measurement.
{"formula": "K3LiP2O7", "space_group": "C222_1", "property": "surface energy and band edges", "of": {"face": "(0 1 0)", "termination": "Li, with half a plane of K at 0.10 Å and 2 O at 1.03 Å beneath it as cut"}, "method": {"name": "r²SCAN on a slab, with HSE06 for the band edges that are marked so", "program": "dft", "known_error": "In our tests on ten faces, ionisation energies were on average 0.4 eV off in HSE06 and 0.8 in r²SCAN, and up to 1.1 and 1.7 too low (MgO), and seven faces' affinities 0.3 and 0.4 eV off on average, and up to 0.9 and 1.2; the surface energy is untested."}, "notes": ["The band edges are the crystal's own, and leave out the face's states in the gap.", "The cut isn't flat, but goes round some atoms.", "The cut breaks 24.8 K–O (2.76 to 3.30 Å) and 5.0 Li–O (1.96 Å) bonds per nm², for the two new faces together.", "The slab is bare and stoichiometric. A learned potential (PET-OMat) chose its cut and starting positions, from which r²SCAN relaxed it, with its middle held. A reconstruction may have been missed.", "The remaining notes are on the crystal's structure and ground state.", "The gap in r²SCAN is typically 20 to 30% too narrow, by our tests."], "structure": {"cell": {"a": 6.051, "b": 9.304, "c": 13.319}, "sites": [["K", "4a", 0.1345, 0, 0], ["K", "8c", 0.1201, 0.3437, 0.1234], ["Li", "4b", 0, 0.9892, 0.25], ["P", "8c", 0.134, 0.3078, 0.8447], ["O", "4b", 0, 0.6223, 0.25], ["O", "8c", 0.0192, 0.3235, 0.5659], ["O", "8c", 0.1577, 0.1001, 0.3523], ["O", "8c", 0.1865, 0.1521, 0.8187]], "relaxed_in": "r²SCAN", "starting_structure": "a calculated one from the Materials Project", "slab": {"atoms": 130, "thickness_A": 23.3, "surface_cell": {"a": 6.05, "b": 13.32, "gamma": 90.0}}}, "values": {"surface_energy_J_per_m2": 0.49, "ionisation_energy_eV": 4.97, "electron_affinity_eV": -0.82, "ionisation_energy_hse06_eV": 5.81, "electron_affinity_hse06_eV": -1.07, "filled_surface_states_above_valence_top_eV": 0.31, "tensile_surface_stress_averaged_over_directions_N_per_m": 0.1, "outer_atoms_move_out_from_slab_middle_A": {"Li": -0.51}}, "ground_state": {"method": "r²SCAN", "program": "dft", "energy_above_hull_meV_per_atom": 0, "magnetic_order": "none"}, "notes_on_the_results": {"notes": ["The slab's lowest empty level lies 1.2 eV below the crystal's conduction band. It isn't counted as a state of the face, since it is bound by under 0.7 eV, if at all, and so probably spreads into the vacuum."]}, "run_times": {"this_property": ["The learned potential PET-OMat, first guess at the structure, which DFT may not use (26 atoms): 11 s on 4 vCPUs (AMD EPYC).", "The learned potential PET-OMat, screening and relaxations of candidate slabs, 4 runs: from 2.6 min (at most 128 atoms, 1 face) to 17 min (at most 128 atoms, 13 faces) on 16 vCPUs, summing to 28 min.", "r²SCAN relaxation in a fixed cell, 6 runs (6 k-points, cell with vacuum): from 33 s (52 atoms, 7 steps) to 2.1 min (130 atoms, 9 steps) on 16 vCPUs, summing to 7.1 min.", "r²SCAN single point, 9 runs: from 14 s (78 atoms, 2 k-points, cell with vacuum) to 1.7 min (130 atoms, 8 k-points, cell with vacuum) on 16 vCPUs, summing to 6.2 min.", "r²SCAN single point, 3 runs: from 23 s (26 atoms, 40 k-points) to 75 s (26 atoms, 48 k-points) on 4 vCPUs, summing to 2.4 min.", "r²SCAN single point with band energies, 3 runs (cell with vacuum): from 1.7 min (104 atoms, 12 k-points, bands at 14 k-points) to 2.5 min (130 atoms, 8 k-points, bands at 14 k-points) on 16 vCPUs (AMD EPYC), summing to 6.3 min.", "r²SCAN single point with band energies, 2 runs (26 atoms, bands at 1 k-point): 19 s (18 k-points) and 22 s (32 k-points) on 4 vCPUs (Intel Xeon).", "HSE06 single point with band energies (26 atoms, 18 k-points, bands at 1 k-point): 18 s on 16 vCPUs (AMD EPYC).", "HSE06 single point, 3 runs (cell with vacuum): from 48 s (78 atoms, 2 k-points) to 88 s (78 atoms, 3 k-points) on 16 vCPUs, summing to 3.3 min.", "Together these used 14 vCPU-hours.", "These runs were for 3 cuts of its faces together."]}}